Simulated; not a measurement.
{"material": "amorphous In₁₀Te₉₀", "family": "selector and phase-change alloys", "design": {"base": "Te", "second": "In", "second_percent": 10, "third": null, "third_percent": 0, "fourth": null, "fourth_percent": 0}, "nominal_atomic_percent": {"In": 10.0, "Te": 90.0}, "method": "One cell of this glass. A learned potential (a NEP) made a melt of about 100 atoms at 1400 K. The DFT code then cooled it on r²SCAN+rVV10's own forces, from 1200 to 300 K at 14 K/ps under 0.3 GPa, at Γ, with large-core PAW datasets, a cutoff of 300 eV, a smearing of 0.15 eV, steps of 12 fs and a loose convergence of the electrons. It then relaxed the atoms and the volume at 0 K, with its usual datasets. One cell's values scatter about the glass's. The load was chosen to bring six trial glasses near their measured densities when a learned potential cooled them. So fast a quench leaves more disorder than a real glass has, and the composition may really crystallise or unmix. The DFT code calculated the cells in r²SCAN+rVV10 at Γ, without spin. A cell counts as relaxed if no force is over 0.15 eV/Å. A learned potential proposes how the ions follow a strain or a field, and directions in which it slides are pinned. That can leave one cell's modulus a fifth too high. The moduli are Voigt's averages, an upper bound. Neighbours are counted within 0.4 Å of the sum of their covalent radii but not across four-membered rings, and their means are over the atoms. The mean bond length averages each kind of bond's median. The formation energy is from the elements' crystals, in the same build and at the same cutoff but on their own k-meshes, with no correction. The electrons' responses are plain r²SCAN's. ε∞ and the Born charges are by perturbation theory, on a shifted 2×2×2 mesh. The spectrum is the DFT code's, of independent electrons on a 2×2×2 mesh, with the empty bands raised by HSE06's shift. Tauc's line is fitted where α is 100,000 to 400,000 per cm. The index is at 1550 nm, from that spectrum alone. The index leaves out the defects' absorption, below the Tauc gap or under 0.25 eV in r²SCAN. From that cut up to the foot of the range of Tauc's fit, or to 0.2 eV above the cut if that is higher, ε₂ is capped by a curve of Tauc's form, (1 − cut/E)², which is scaled to meet the spectrum there, so that ε₂ falls to zero with no step. That shape is a choice. The cut, and the share of ε₂ that the cap keeps, are the whole glass's. A nearly gapless cell's index can be a fifth from the others'. In plain r²SCAN this cell's gap is 0.38 eV at Γ, but 0.22 eV on the spectrum's mesh, so a gap at Γ overstates its band gap.", "check_against_measurements": "None of these values has been checked against measurements.", "atoms_in_the_cell": {"In": 10, "Te": 90}, "density_g_per_cm3": 5.841, "youngs_modulus_gpa": null, "mean_coordination": 2.46, "mean_bond_length_angstrom": 2.844, "formation_energy_ev_per_atom": 0.004, "refractive_index": 4.748, "tauc_gap_ev": 0.702, "bulk_modulus_gpa": null, "shear_modulus_gpa": null, "hse06_gap_between_levels_at_gamma_ev": 0.568, "failures": ["It gave no response to a field. Its gap in r²SCAN is under 0.25 eV, at Γ or on a 2×2×2 mesh, which is too narrow for a response to a field."], "structure_relaxed_by_dft": {"cubic_cell_side_angstrom": 15.314, "positions_angstrom": {"In": [[3.078, 8.447, 1.96], [14.743, 9.444, 3.57], [7.143, 5.449, 11.076], [5.861, 10.625, 4.342], [10.393, 2.753, 10.243], [6.676, 0.623, 12.604], [0.415, 1.032, 1.6], [3.899, 0.875, 9.282], [11.529, 2.605, 1.113], [5.296, 5.197, 0.333]], "Te": [[15.083, 12.273, 13.328], [3.056, 8.948, 5.745], [12.568, 11.34, 12.812], [5.693, 7.356, 2.251], [9.042, 12.154, 1.255], [8.12, 14.883, 3.313], [12.591, 7.756, 8.462], [7.834, 15.094, 8.436], [6.701, 3.028, 1.421], [3.979, 11.116, 2.299], [1.07, 6.904, 5.901], [13.31, 5.846, 5.773], [3.171, 7.977, 10.539], [6.99, 9.102, 6.538], [11.565, 0.103, 2.35], [13.15, 12.083, 9.69], [10.601, 11.205, 8.88], [0.602, 1.943, 13.993], [2.831, 2.724, 2.466], [8.7, 0.488, 14.591], [11.783, 0.344, 10.414], [2.519, 4.684, 0.506], [12.137, 4.729, 11.235], [13.459, 3.193, 4.318], [10.76, 13.543, 13.653], [5.018, 9.983, 12.595], [9.674, 13.906, 11.104], [7.708, 5.022, 7.114], [1.838, 8.782, 14.774], [13.968, 13.314, 7.219], [13.444, 0.66, 13.654], [9.667, 6.764, 10.598], [7.376, 11.034, 14.596], [6.668, 3.832, 4.149], [9.482, 6.122, 1.671], [11.236, 9.987, 0.824], [11.62, 9.749, 6.71], [14.179, 3.556, 1.43], [8.714, 7.207, 5.591], [11.624, 14.406, 6.369], [11.23, 5.905, 14.858], [9.583, 9.174, 11.899], [1.29, 3.608, 5.503], [3.552, 4.341, 7.181], [12.413, 7.756, 4.044], [15.2, 15.194, 4.264], [0.092, 13.979, 11.11], [6.15, 6.637, 13.394], [4.364, 2.274, 13.21], [5.446, 14.63, 3.828], [14.829, 9.076, 9.451], [2.237, 14.255, 8.0], [1.143, 6.726, 9.105], [15.261, 10.45, 0.844], [10.654, 12.259, 4.794], [2.707, 6.342, 12.887], [10.4, 4.062, 3.392], [2.243, 0.914, 5.398], [3.677, 3.299, 10.706], [14.071, 2.696, 10.866], [7.954, 12.561, 7.252], [10.621, 3.598, 7.478], [5.785, 13.73, 14.599], [15.292, 5.803, 12.57], [5.81, 6.313, 8.672], [10.016, 2.899, 14.129], [1.886, 12.95, 3.412], [7.621, 2.696, 10.586], [0.92, 10.73, 5.654], [9.112, 1.6, 4.893], [13.322, 7.967, 0.243], [9.114, 8.658, 14.632], [6.582, 10.335, 10.357], [4.409, 10.365, 8.575], [5.855, 14.291, 10.322], [4.442, 0.823, 1.05], [15.164, 3.315, 8.347], [0.9, 6.968, 3.025], [13.99, 8.224, 12.749], [2.26, 14.174, 0.867], [12.961, 2.059, 7.103], [12.821, 11.788, 3.084], [13.524, 14.367, 0.645], [8.444, 10.313, 3.271], [2.341, 12.028, 9.726], [5.028, 2.03, 6.909], [2.182, 0.079, 12.416], [3.92, 12.607, 12.799], [5.384, 12.854, 6.114], [4.689, 5.828, 4.433]]}}, "notes_on_the_results": {"why_null": "Values of youngs_modulus_gpa, bulk_modulus_gpa and shear_modulus_gpa that aren't known to be sound are left out."}, "run_times": ["melt and quench on a learned NEP in LAMMPS, and an anneal on PET-MAD-S 1.6, of which only 4 hot melts are used here, 6 runs (100 atoms): 1,067 to 1,591 s each on 4 vCPUs (AMD EPYC).", "r²SCAN+rVV10 dynamics in the DFT code, for one of a quench's four stages, 16 runs (100 atoms): 153 to 258 s each on one H100.", "r²SCAN+rVV10 relaxation, 4 runs (100 atoms): 152 to 910 s each on 8 vCPUs (AMD EPYC, Intel Xeon).", "r²SCAN optical spectrum and HSE06 levels in the DFT code, 4 runs (100 atoms): 144 to 449 s each on 16 vCPUs (AMD EPYC, Intel Xeon).", "r²SCAN+rVV10 elastic constants in the DFT code, with the ions' moves proposed by the learned potential PET-MAD-S 1.6, 4 runs (100 atoms): 233 to 324 s each on 16 vCPUs (AMD EPYC, Intel Xeon).", "r²SCAN response to a field in the DFT code (100 atoms): 43 s on one H100.", "r²SCAN+rVV10 force constants in the DFT code, along moves proposed by the learned potential PET-MAD-S 1.6 (100 atoms): 232 s on 16 vCPUs (AMD EPYC)."]}